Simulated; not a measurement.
{"formula": "LiFe2Br8", "space_group": "P-1", "property": "band gap", "method": {"name": "HSE06, without phonons or spin–orbit coupling", "program": "dft", "known_error": "In our tests on 44 magnetic insulators of 3d metals, HSE06 missed the measured gap, mostly an edge of absorption, by 0.7 eV on average, and was usually too wide."}, "notes": ["Those differ slightly, which adds to the error of any difference between the runs, and can by itself fail a check.", "Whether the gap is direct is judged in the zone of the magnetic cell, which is twice as large as the crystal's primitive cell and folds its bands.", "The remaining notes are on the crystal's structure and ground state.", "r²SCAN+U+rVV10 can choose the wrong magnetic order, or give one to a crystal that really has none."], "structure": {"cell": {"a": 6.329, "b": 6.693, "c": 7.933, "alpha": 91.32, "beta": 95.95, "gamma": 96.78}, "sites": [["Li", "1a", 0, 0, 0], ["Fe", "2i", 0.3441, 0.8202, 0.7476], ["Br", "2i", 0.1933, 0.634, 0.4942], ["Br", "2i", 0.2295, 0.6703, 0.989], ["Br", "2i", 0.2389, 0.1437, 0.7557], ["Br", "2i", 0.2891, 0.1663, 0.2697]], "relaxed_in": "r²SCAN+U+rVV10 (U = 2.5 eV on Fe)", "starting_structure": "a calculated one from the Alexandria database"}, "values": {"band_gap_eV": 1.34, "gap_type": "indirect, but nearly direct", "least_direct_gap_eV": 1.36, "sizes_of_the_largest_moments_within_atomic_spheres_μB": {"Fe": 3.88, "Br": 0.18}}, "ground_state": {"method": "r²SCAN+U+rVV10", "program": "dft", "energy_above_hull_meV_per_atom": 93, "band_gap_eV": 0.64, "magnetic_order": "antiferromagnetic"}, "notes_on_the_results": {"notes": ["The remaining notes are on the crystal's structure and ground state.", "The crystal's relaxation began in space group C2/m with 11 atoms in the primitive cell, and didn't keep that symmetry."]}, "run_times": {"this_property": ["HSE06 single point with band energies (22 atoms, 12 k-points, bands at 10 k-points, spin-polarised): 2.0 min on 32 vCPUs (Intel Xeon).", "PBEsol+U single point (22 atoms, 8 k-points, spin-polarised): 15 s on 4 vCPUs (Intel Xeon).", "PBEsol+U single point (22 atoms, 8 k-points, spin-polarised): 17 s on 16 vCPUs (Intel Xeon).", "PBEsol+U search for the lowest filling of the orbitals (22 atoms, 8 k-points, spin-polarised, light settings): 19 s on 4 vCPUs (Intel Xeon).", "HSE06 single point with band energies (22 atoms, 12 k-points, bands at 10 k-points, spin-polarised): 7.8 min on 32 vCPUs (Intel Xeon).", "Together these used 5.4 vCPU-hours."]}}